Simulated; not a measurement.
{"material": "amorphous Zr₀.₈La₀.₂O₁.₉ on GaN", "family": "amorphous insulators on GaN and silicon carbide", "design": {"channel": "GaN", "host": "Zr", "guest": "La", "share": 0.2, "nitrogen": 0}, "what": "one periodic stack of amorphous Zr₀.₈La₀.₂O₁.₉ and GaN(0001), with two interfaces", "formula": "Ga120La8Zr32H18N120O85", "method": "Quenched from the melt with the learned potential PET-MAD, and partly relaxed in r²SCAN with the channel's inner planes held. The barriers use this stack's line-up, HSE06 edges for the channel, and dielectric-dependent PBE0 edges for the vibrating glass. The channel is two mirrored halves, whose backs are capped with hydrogen and face each other across a gap.", "check_against_measurements": {"summary": "Barriers for holes were compared with 18 photoemission values from three groups, mostly of simple oxides on GaN. A change of insulator within one group's values was 0.63 eV off, against 1.03 eV for predicting no change, but among the metal oxides alone it was hardly better than predicting no change. Barriers for electrons failed the same check (1.6 eV off, no better than no change), and oxynitrides, the interface's own dipole and the other properties are unchecked.", "properties": {"barrier for holes": {"bar": "missed, with an error in a change of 0.63 eV, where 0.5 was allowed and predicting no change gives 1.03", "least_change_taken_as_resolved": "0.65 eV"}}, "failed": {"barrier for electrons": "an error in a change of 1.63 eV, against a bar of 0.50 and 1.60 for predicting no change"}}, "known_limit": "Against 12 measured cases on GaN and SiC, ten of this method's conduction edges were within about 0.8 eV, as often high as low. MgO's was about 3 eV too low, and that of an oxide of Al and Ti 1.5 eV too high. So a change in the barrier for electrons between insulators was no better than predicting none.", "caveats": ["By our own rule, a cell is partly crystallised if its cations' strongest Bragg peak is over half a perfect crystal's. Glassy ones have 0.15 to 0.4 of it, and some lie between.", "The hybrid's gaps of these glasses can miss those of real films by about 2 eV either way. Silica's is 9.9 eV against a measured 8.9 (Afanas'ev and Stesmans, 2000), and MgO's barriers on GaN are 2.3 eV for holes and 0.1 for electrons, against a measured 1.2 and 2.8 (Supardan and colleagues, 2019)."], "against_photoemission": "This very pair wasn't compared. In the check's ZrO₂ on GaN, the insulator's conduction edge over the channel's valence edge is 0.32 eV below one group's measured value, and the barrier for holes is 0.75 eV above one group's measured value. This design may miss by another amount.", "quench_ps": 13.8, "partly_crystallised": false, "strongest_bragg_peak_of_the_cations": 0.4, "barriers_ev": {"electrons": 1.154, "holes": 1.398}, "r2scan_gap_at_one_k_point_ev": 2.065, "largest_force_left_ev_angstrom": 0.103, "structure_from_learned_potential": {"lattice_angstrom": [[9.567, 5.524, 0.0], [-9.567, 5.524, 0.0], [0.0, 0.0, 47.008]], "sites_fractional": [["Ga", 0.0021, 0.5015, 0.5958], ["Ga", 0.1654, 0.8314, 0.5955], ["Ga", 0.0006, 0.0037, 0.5971], ["Ga", 0.1704, 0.3363, 0.597], ["Ga", 0.3296, 0.6644, 0.5999], ["Ga", 0.335, 0.1696, 0.5946], ["Ga", 0.5063, 0.5085, 0.5949], ["Ga", 0.6702, 0.842, 0.5971], ["Ga", 0.5038, 0.0037, 0.5983], ["Ga", 0.6685, 0.3345, 0.5959], ["Ga", 0.8356, 0.6707, 0.5945], ["Ga", 0.835, 0.1703, 0.5968], ["N", 0.1692, 0.668, 0.5829], ["N", 0.3348, 0.0009, 0.5838], ["N", 0.1674, 0.1693, 0.5829], ["N", 0.3362, 0.5043, 0.5835], ["N", 0.4974, 0.8322, 0.5851], ["N", 0.5018, 0.3376, 0.5828], ["N", 0.6702, 0.6749, 0.5825], ["N", 0.8361, 0.0042, 0.583], ["N", 0.668, 0.1674, 0.5827], ["N", 0.835, 0.5018, 0.5828], ["N", 0.0024, 0.8384, 0.5824], ["N", 0.0034, 0.3354, 0.5834], ["Ga", 0.1677, 0.6667, 0.5416], ["Ga", 0.3341, 0.9998, 0.5418], ["Ga", 0.1661, 0.167, 0.5415], ["Ga", 0.3333, 0.5011, 0.5419], ["Ga", 0.499, 0.8326, 0.5427], ["Ga", 0.5005, 0.334, 0.5412], ["Ga", 0.6672, 0.6683, 0.5411], ["Ga", 0.8338, 0.0005, 0.5417], ["Ga", 0.6667, 0.1662, 0.5416], ["Ga", 0.8336, 0.4998, 0.5413], ["Ga", 0.0006, 0.8346, 0.5412], ["Ga", 0.0003, 0.3332, 0.5417], ["N", 0.0, 0.5, 0.528], ["N", 0.1667, 0.8333, 0.528], ["N", 0.0, 0.0, 0.528], ["N", 0.1667, 0.3333, 0.528], ["N", 0.3333, 0.6667, 0.528], ["N", 0.3333, 0.1667, 0.528], ["N", 0.5, 0.5, 0.528], ["N", 0.6667, 0.8333, 0.528], ["N", 0.5, 0.0, 0.528], ["N", 0.6667, 0.3333, 0.528], ["N", 0.8333, 0.6667, 0.528], ["N", 0.8333, 0.1667, 0.528], ["Ga", 0.0, 0.5, 0.4864], ["Ga", 0.1667, 0.8333, 0.4864], ["Ga", 0.0, 0.0, 0.4864], ["Ga", 0.1667, 0.3333, 0.4864], ["Ga", 0.3333, 0.6667, 0.4864], ["Ga", 0.3333, 0.1667, 0.4864], ["Ga", 0.5, 0.5, 0.4864], ["Ga", 0.6667, 0.8333, 0.4864], ["Ga", 0.5, 0.0, 0.4864], ["Ga", 0.6667, 0.3333, 0.4864], ["Ga", 0.8333, 0.6667, 0.4864], ["Ga", 0.8333, 0.1667, 0.4864], ["N", 0.1667, 0.6667, 0.4727], ["N", 0.3333, 1.0, 0.4727], ["N", 0.1667, 0.1667, 0.4727], ["N", 0.3333, 0.5, 0.4727], ["N", 0.5, 0.8333, 0.4727], ["N", 0.5, 0.3333, 0.4727], ["N", 0.6667, 0.6667, 0.4727], ["N", 0.8333, 1.0, 0.4727], ["N", 0.6667, 0.1667, 0.4727], ["N", 0.8333, 0.5, 0.4727], ["N", 0.0, 0.8333, 0.4727], ["N", 1.0, 0.3333, 0.4727], ["Ga", 0.1667, 0.6667, 0.4311], ["Ga", 0.3333, 1.0, 0.4311], ["Ga", 0.1667, 0.1667, 0.4311], ["Ga", 0.3333, 0.5, 0.4311], ["Ga", 0.5, 0.8333, 0.4311], ["Ga", 0.5, 0.3333, 0.4311], ["Ga", 0.6667, 0.6667, 0.4311], ["Ga", 0.8333, 1.0, 0.4311], ["Ga", 0.6667, 0.1667, 0.4311], ["Ga", 0.8333, 0.5, 0.4311], ["Ga", 0.0, 0.8333, 0.4311], ["Ga", 1.0, 0.3333, 0.4311], ["N", 0.0, 0.5, 0.4175], ["N", 0.1667, 0.8333, 0.4175], ["N", 0.0, 0.0, 0.4175], ["N", 0.1667, 0.3333, 0.4175], ["N", 0.3333, 0.6667, 0.4175], ["N", 0.3333, 0.1667, 0.4175], ["N", 0.5, 0.5, 0.4175], ["N", 0.6667, 0.8333, 0.4175], ["N", 0.5, 0.0, 0.4175], ["N", 0.6667, 0.3333, 0.4175], ["N", 0.8333, 0.6667, 0.4175], ["N", 0.8333, 0.1667, 0.4175], ["Ga", 0.0, 0.5, 0.3759], ["Ga", 0.1667, 0.8333, 0.3759], ["Ga", 0.0, 0.0, 0.3759], ["Ga", 0.1667, 0.3333, 0.3759], ["Ga", 0.3333, 0.6667, 0.3759], ["Ga", 0.3333, 0.1667, 0.3759], ["Ga", 0.5, 0.5, 0.3759], ["Ga", 0.6667, 0.8333, 0.3759], ["Ga", 0.5, 0.0, 0.3759], ["Ga", 0.6667, 0.3333, 0.3759], ["Ga", 0.8333, 0.6667, 0.3759], ["Ga", 0.8333, 0.1667, 0.3759], ["N", 0.1667, 0.6667, 0.3623], ["N", 0.3333, 1.0, 0.3623], ["N", 0.1667, 0.1667, 0.3623], ["N", 0.3333, 0.5, 0.3623], ["N", 0.5, 0.8333, 0.3623], ["N", 0.5, 0.3333, 0.3623], ["N", 0.6667, 0.6667, 0.3623], ["N", 0.8333, 1.0, 0.3623], ["N", 0.6667, 0.1667, 0.3623], ["N", 0.8333, 0.5, 0.3623], ["N", 0.0, 0.8333, 0.3623], ["N", 1.0, 0.3333, 0.3623], ["H", 0.3333, 1.0, 0.3406], ["H", 0.1667, 0.1667, 0.3406], ["H", 0.3333, 0.5, 0.3406], ["H", 0.5, 0.8333, 0.3406], ["H", 0.6667, 0.6667, 0.3406], ["H", 0.6667, 0.1667, 0.3406], ["H", 0.8333, 0.5, 0.3406], ["H", 0.0, 0.8333, 0.3406], ["H", 1.0, 0.3333, 0.3406], ["Ga", 0.0084, 0.5048, 0.9986], ["Ga", 0.1695, 0.8339, 0.0032], ["Ga", 0.0064, 0.0023, 0.9996], ["Ga", 0.1737, 0.334, 0.9971], ["Ga", 0.3399, 0.6686, 0.0026], ["Ga", 0.3383, 0.1678, 0.0009], ["Ga", 0.5054, 0.504, 0.0014], ["Ga", 0.6728, 0.8379, 0.9997], ["Ga", 0.5046, 0.0035, 0.9993], ["Ga", 0.6737, 0.3398, 0.0003], ["Ga", 0.8375, 0.6667, 0.997], ["Ga", 0.8384, 0.1702, 0.9988], ["N", 0.1724, 0.6685, 0.0148], ["N", 0.3383, 0.0021, 0.0143], ["N", 0.1714, 0.1687, 0.0136], ["N", 0.3355, 0.4987, 0.0139], ["N", 0.5064, 0.8385, 0.0139], ["N", 0.5048, 0.336, 0.0135], ["N", 0.6736, 0.6703, 0.0132], ["N", 0.8398, 0.0045, 0.0125], ["N", 0.6729, 0.1711, 0.0132], ["N", 0.8415, 0.504, 0.0131], ["N", 0.0, 0.8331, 0.0133], ["N", 0.0067, 0.3357, 0.0117], ["Ga", 0.1668, 0.6661, 0.0558], ["Ga", 0.3347, 0.0007, 0.0556], ["Ga", 0.167, 0.1673, 0.0549], ["Ga", 0.3328, 0.4987, 0.0553], ["Ga", 0.5013, 0.8347, 0.0553], ["Ga", 0.5008, 0.3336, 0.0553], ["Ga", 0.6684, 0.6675, 0.0548], ["Ga", 0.8344, 0.0009, 0.0547], ["Ga", 0.6679, 0.1674, 0.0548], ["Ga", 0.835, 0.5012, 0.0546], ["Ga", 0.9987, 0.8328, 0.0549], ["Ga", 0.0013, 0.3338, 0.0541], ["N", 0.0, 0.5, 0.0689], ["N", 0.1667, 0.8333, 0.0689], ["N", 0.0, 0.0, 0.0689], ["N", 0.1667, 0.3333, 0.0689], ["N", 0.3333, 0.6667, 0.0689], ["N", 0.3333, 0.1667, 0.0689], ["N", 0.5, 0.5, 0.0689], ["N", 0.6667, 0.8333, 0.0689], ["N", 0.5, 0.0, 0.0689], ["N", 0.6667, 0.3333, 0.0689], ["N", 0.8333, 0.6667, 0.0689], ["N", 0.8333, 0.1667, 0.0689], ["Ga", 0.0, 0.5, 0.1105], ["Ga", 0.1667, 0.8333, 0.1105], ["Ga", 0.0, 0.0, 0.1105], ["Ga", 0.1667, 0.3333, 0.1105], ["Ga", 0.3333, 0.6667, 0.1105], ["Ga", 0.3333, 0.1667, 0.1105], ["Ga", 0.5, 0.5, 0.1105], ["Ga", 0.6667, 0.8333, 0.1105], ["Ga", 0.5, 0.0, 0.1105], ["Ga", 0.6667, 0.3333, 0.1105], ["Ga", 0.8333, 0.6667, 0.1105], ["Ga", 0.8333, 0.1667, 0.1105], ["N", 0.1667, 0.6667, 0.1241], ["N", 0.3333, 1.0, 0.1241], ["N", 0.1667, 0.1667, 0.1241], ["N", 0.3333, 0.5, 0.1241], ["N", 0.5, 0.8333, 0.1241], ["N", 0.5, 0.3333, 0.1241], ["N", 0.6667, 0.6667, 0.1241], ["N", 0.8333, 1.0, 0.1241], ["N", 0.6667, 0.1667, 0.1241], ["N", 0.8333, 0.5, 0.1241], ["N", 0.0, 0.8333, 0.1241], ["N", 1.0, 0.3333, 0.1241], ["Ga", 0.1667, 0.6667, 0.1657], ["Ga", 0.3333, 1.0, 0.1657], ["Ga", 0.1667, 0.1667, 0.1657], ["Ga", 0.3333, 0.5, 0.1657], ["Ga", 0.5, 0.8333, 0.1657], ["Ga", 0.5, 0.3333, 0.1657], ["Ga", 0.6667, 0.6667, 0.1657], ["Ga", 0.8333, 1.0, 0.1657], ["Ga", 0.6667, 0.1667, 0.1657], ["Ga", 0.8333, 0.5, 0.1657], ["Ga", 0.0, 0.8333, 0.1657], ["Ga", 1.0, 0.3333, 0.1657], ["N", 0.0, 0.5, 0.1794], ["N", 0.1667, 0.8333, 0.1794], ["N", 0.0, 0.0, 0.1794], ["N", 0.1667, 0.3333, 0.1794], ["N", 0.3333, 0.6667, 0.1794], ["N", 0.3333, 0.1667, 0.1794], ["N", 0.5, 0.5, 0.1794], ["N", 0.6667, 0.8333, 0.1794], ["N", 0.5, 0.0, 0.1794], ["N", 0.6667, 0.3333, 0.1794], ["N", 0.8333, 0.6667, 0.1794], ["N", 0.8333, 0.1667, 0.1794], ["Ga", 0.0, 0.5, 0.221], ["Ga", 0.1667, 0.8333, 0.221], ["Ga", 0.0, 0.0, 0.221], ["Ga", 0.1667, 0.3333, 0.221], ["Ga", 0.3333, 0.6667, 0.221], ["Ga", 0.3333, 0.1667, 0.221], ["Ga", 0.5, 0.5, 0.221], ["Ga", 0.6667, 0.8333, 0.221], ["Ga", 0.5, 0.0, 0.221], ["Ga", 0.6667, 0.3333, 0.221], ["Ga", 0.8333, 0.6667, 0.221], ["Ga", 0.8333, 0.1667, 0.221], ["N", 0.1667, 0.6667, 0.2346], ["N", 0.3333, 1.0, 0.2346], ["N", 0.1667, 0.1667, 0.2346], ["N", 0.3333, 0.5, 0.2346], ["N", 0.5, 0.8333, 0.2346], ["N", 0.5, 0.3333, 0.2346], ["N", 0.6667, 0.6667, 0.2346], ["N", 0.8333, 1.0, 0.2346], ["N", 0.6667, 0.1667, 0.2346], ["N", 0.8333, 0.5, 0.2346], ["N", 0.0, 0.8333, 0.2346], ["N", 1.0, 0.3333, 0.2346], ["H", 0.3333, 1.0, 0.2563], ["H", 0.1667, 0.1667, 0.2563], ["H", 0.3333, 0.5, 0.2563], ["H", 0.5, 0.8333, 0.2563], ["H", 0.6667, 0.6667, 0.2563], ["H", 0.6667, 0.1667, 0.2563], ["H", 0.8333, 0.5, 0.2563], ["H", 0.0, 0.8333, 0.2563], ["H", 1.0, 0.3333, 0.2563], ["O", 0.1412, 0.8176, 0.6352], ["O", 0.6911, 0.8607, 0.637], ["O", 0.3877, 0.0428, 0.8584], ["O", 0.2361, 0.1666, 0.9106], ["O", 0.3015, 0.1841, 0.7427], ["Zr", 0.4312, 0.9313, 0.89], ["O", 0.6042, 0.0914, 0.902], ["Zr", 0.8305, 0.8208, 0.8947], ["O", 0.0067, 0.5289, 0.6881], ["O", 0.4552, 0.3849, 0.789], ["O", 0.5289, 0.6736, 0.6845], ["O", 0.4161, 0.5867, 0.8086], ["Zr", 0.4794, 0.0344, 0.8237], ["Zr", 0.7392, 0.507, 0.9272], ["O", 0.8752, 0.8531, 0.8531], ["O", 0.2019, 0.7489, 0.772], ["O", 0.151, 0.4887, 0.8557], ["Zr", 0.7073, 0.1834, 0.7328], ["O", 0.3679, 0.0311, 0.6793], ["O", 0.0669, 0.8231, 0.6861], ["O", 0.4224, 0.7585, 0.9111], ["O", 0.0518, 0.0307, 0.795], ["Zr", 0.9724, 0.6459, 0.6599], ["O", 0.511, 0.0094, 0.6373], ["O", 0.6403, 0.3293, 0.7489], ["O", 0.3013, 0.8345, 0.7204], ["O", 0.8981, 0.1493, 0.8113], ["O", 0.3353, 0.1609, 0.961], ["O", 0.034, 0.1674, 0.8725], ["O", 0.6692, 0.6583, 0.9139], ["Zr", 0.9118, 0.7955, 0.7176], ["Zr", 0.206, 0.6919, 0.9411], ["Zr", 0.2779, 0.0081, 0.7187], ["O", 0.6817, 0.5515, 0.825], ["La", 0.1659, 0.2966, 0.7915], ["O", 0.6553, 0.3161, 0.6342], ["O", 0.5149, 0.3327, 0.682], ["La", 0.079, 0.5528, 0.7379], ["O", 0.4404, 0.8524, 0.8022], ["O", 0.6283, 0.9922, 0.842], ["Zr", 0.4694, 0.4634, 0.8315], ["O", 0.4761, 0.0701, 0.741], ["Zr", 0.4048, 0.5609, 0.7191], ["O", 0.1751, 0.8349, 0.9636], ["Zr", 0.1422, 0.4716, 0.6641], ["O", 0.6702, 0.0511, 0.6892], ["Zr", 0.411, 0.8646, 0.7581], ["O", 0.5558, 0.5174, 0.7304], ["O", 0.0156, 0.0129, 0.6368], ["Zr", 0.1055, 0.8888, 0.7877], ["Zr", 0.8484, 0.1047, 0.8569], ["O", 0.1695, 0.0928, 0.6934], ["Zr", 0.375, 0.3352, 0.9347], ["O", 0.0028, 0.1455, 0.7503], ["Zr", 0.4591, 0.2235, 0.7714], ["O", 0.3532, 0.4849, 0.9118], ["O", 0.1109, 0.832, 0.83], ["Zr", 0.8404, 0.0627, 0.6683], ["O", 0.8155, 0.8419, 0.7489], ["O", 0.2947, 0.2855, 0.837], ["O", 0.4987, 0.5089, 0.9616], ["O", 0.7921, 0.6201, 0.6851], ["La", 0.85, 0.3357, 0.8049], ["O", 0.7888, 0.976, 0.8941], ["O", 0.5216, 0.0322, 0.9607], ["O", 0.1371, 0.5917, 0.9025], ["Zr", 0.8438, 0.9993, 0.7769], ["Zr", 0.3816, 0.3569, 0.6562], ["O", 0.8699, 0.6187, 0.8829], ["La", 0.422, 0.8257, 0.6744], ["O", 0.8355, 0.1735, 0.958], ["O", 0.5247, 0.5263, 0.635], ["O", 0.3253, 0.1722, 0.6351], ["O", 0.2896, 0.3887, 0.6893], ["O", 0.8522, 0.2841, 0.858], ["Zr", 0.6788, 0.4498, 0.7123], ["O", 0.9118, 0.715, 0.7931], ["O", 0.8791, 0.3302, 0.7494], ["Zr", 0.1394, 0.2293, 0.7188], ["O", 0.9492, 0.5387, 0.8356], ["Zr", 0.5232, 0.6805, 0.9387], ["O", 0.3001, 0.6447, 0.6397], ["O", 0.003, 0.2329, 0.6884], ["O", 0.025, 0.9251, 0.9068], ["O", 0.0523, 0.5385, 0.9606], ["Zr", 0.183, 0.9918, 0.9386], ["La", 0.1929, 0.6533, 0.8189], ["Zr", 0.3116, 0.5873, 0.8821], ["O", 0.2006, 0.3564, 0.6363], ["O", 0.4565, 0.7242, 0.7448], ["O", 0.502, 0.6245, 0.8595], ["O", 0.375, 0.7762, 0.8565], ["La", 0.683, 0.6271, 0.7749], ["O", 0.8273, 0.3869, 0.9123], ["La", 0.17, 0.0673, 0.8634], ["O", 0.8311, 0.6423, 0.9583], ["Zr", 0.9549, 0.4789, 0.8789], ["O", 0.3523, 0.6723, 0.963], ["O", 0.6873, 0.0286, 0.7601], ["Zr", 0.6919, 0.7087, 0.66], ["Zr", 0.6745, 0.1836, 0.9397], ["O", 0.2651, 0.8942, 0.9123], ["O", 0.0148, 0.5121, 0.6352], ["O", 0.2262, 0.4135, 0.7421], ["Zr", 0.1642, 0.993, 0.6564], ["O", 0.0928, 0.8952, 0.7417], ["O", 0.7183, 0.2987, 0.6967], ["Zr", 0.5452, 0.7806, 0.8293], ["O", 0.8337, 0.6733, 0.6336], ["O", 0.1859, 0.3146, 0.9579], ["La", 0.0064, 0.1626, 0.9283], ["O", 0.0288, 0.0078, 0.96], ["O", 0.8329, 0.8794, 0.6858], ["Zr", 0.5775, 0.1828, 0.6646], ["O", 0.084, 0.4529, 0.7904], ["O", 0.3338, 0.0278, 0.7916], ["O", 0.8479, 0.6073, 0.7365], ["O", 0.6633, 0.832, 0.9606], ["O", 0.6799, 0.348, 0.9605], ["O", 0.8419, 0.1678, 0.6356], ["O", 0.7039, 0.8289, 0.8021], ["Zr", 0.8888, 0.687, 0.8371], ["O", 0.5952, 0.2151, 0.8045], ["O", 0.2575, 0.5979, 0.6966], ["O", 0.5455, 0.366, 0.9146]]}, "structure_after_r2scan": {"lattice_angstrom": [[9.567, 5.524, 0.0], [-9.567, 5.524, 0.0], [0.0, 0.0, 47.008]], "sites_fractional": [["Ga", 0.9984, 0.4993, 0.5955], ["Ga", 0.1616, 0.8282, 0.5961], ["Ga", 0.9968, 0.0008, 0.5972], ["Ga", 0.1659, 0.3334, 0.5967], ["Ga", 0.3265, 0.6621, 0.5995], ["Ga", 0.331, 0.1662, 0.5951], ["Ga", 0.5022, 0.5048, 0.5951], ["Ga", 0.6666, 0.839, 0.5975], ["Ga", 0.5, 0.0008, 0.5985], ["Ga", 0.6647, 0.3318, 0.5964], ["Ga", 0.8319, 0.6681, 0.5947], ["Ga", 0.8316, 0.1675, 0.5976], ["N", 0.1661, 0.666, 0.5828], ["N", 0.331, 0.9981, 0.584], ["N", 0.1642, 0.1667, 0.583], ["N", 0.3328, 0.5017, 0.5834], ["N", 0.4948, 0.8304, 0.5851], ["N", 0.498, 0.3345, 0.583], ["N", 0.6663, 0.672, 0.5828], ["N", 0.8325, 0.0016, 0.5833], ["N", 0.6649, 0.1651, 0.5831], ["N", 0.8311, 0.4992, 0.5829], ["N", 0.9991, 0.8356, 0.5826], ["N", 0.9994, 0.3329, 0.5834], ["Ga", 0.1674, 0.6667, 0.5416], ["Ga", 0.3335, 0.9995, 0.5419], ["Ga", 0.1658, 0.1667, 0.5416], ["Ga", 0.3329, 0.5008, 0.5419], ["Ga", 0.4988, 0.8325, 0.5427], ["Ga", 0.5, 0.3336, 0.5414], ["Ga", 0.6667, 0.6681, 0.5413], ["Ga", 0.8333, 0.0003, 0.5419], ["Ga", 0.6665, 0.166, 0.5419], ["Ga", 0.833, 0.4995, 0.5414], ["Ga", 0.0003, 0.8343, 0.5414], ["Ga", 0.9997, 0.3327, 0.5418], ["N", 0.0, 0.5, 0.528], ["N", 0.1667, 0.8333, 0.528], ["N", 0.0, 0.0, 0.528], ["N", 0.1667, 0.3333, 0.528], ["N", 0.3333, 0.6667, 0.528], ["N", 0.3333, 0.1667, 0.528], ["N", 0.5, 0.5, 0.528], ["N", 0.6667, 0.8333, 0.528], ["N", 0.5, 0.0, 0.528], ["N", 0.6667, 0.3333, 0.528], ["N", 0.8333, 0.6667, 0.528], ["N", 0.8333, 0.1667, 0.528], ["Ga", 0.0, 0.5, 0.4864], ["Ga", 0.1667, 0.8333, 0.4864], ["Ga", 0.0, 0.0, 0.4864], ["Ga", 0.1667, 0.3333, 0.4864], ["Ga", 0.3333, 0.6667, 0.4864], ["Ga", 0.3333, 0.1667, 0.4864], ["Ga", 0.5, 0.5, 0.4864], ["Ga", 0.6667, 0.8333, 0.4864], ["Ga", 0.5, 0.0, 0.4864], ["Ga", 0.6667, 0.3333, 0.4864], ["Ga", 0.8333, 0.6667, 0.4864], ["Ga", 0.8333, 0.1667, 0.4864], ["N", 0.1667, 0.6667, 0.4727], ["N", 0.3333, 1.0, 0.4727], ["N", 0.1667, 0.1667, 0.4727], ["N", 0.3333, 0.5, 0.4727], ["N", 0.5, 0.8333, 0.4727], ["N", 0.5, 0.3333, 0.4727], ["N", 0.6667, 0.6667, 0.4727], ["N", 0.8333, 1.0, 0.4727], ["N", 0.6667, 0.1667, 0.4727], ["N", 0.8333, 0.5, 0.4727], ["N", 0.0, 0.8333, 0.4727], ["N", 1.0, 0.3333, 0.4727], ["Ga", 0.1667, 0.6667, 0.4311], ["Ga", 0.3333, 1.0, 0.4311], ["Ga", 0.1667, 0.1667, 0.4311], ["Ga", 0.3333, 0.5, 0.4311], ["Ga", 0.5, 0.8333, 0.4311], ["Ga", 0.5, 0.3333, 0.4311], ["Ga", 0.6667, 0.6667, 0.4311], ["Ga", 0.8333, 1.0, 0.4311], ["Ga", 0.6667, 0.1667, 0.4311], ["Ga", 0.8333, 0.5, 0.4311], ["Ga", 0.0, 0.8333, 0.4311], ["Ga", 1.0, 0.3333, 0.4311], ["N", 0.0, 0.5, 0.4175], ["N", 0.1667, 0.8333, 0.4175], ["N", 0.0, 0.0, 0.4175], ["N", 0.1667, 0.3333, 0.4175], ["N", 0.3333, 0.6667, 0.4175], ["N", 0.3333, 0.1667, 0.4175], ["N", 0.5, 0.5, 0.4175], ["N", 0.6667, 0.8333, 0.4175], ["N", 0.5, 0.0, 0.4175], ["N", 0.6667, 0.3333, 0.4175], ["N", 0.8333, 0.6667, 0.4175], ["N", 0.8333, 0.1667, 0.4175], ["Ga", 0.0, 0.5, 0.3759], ["Ga", 0.1667, 0.8333, 0.3759], ["Ga", 0.0, 0.0, 0.3759], ["Ga", 0.1667, 0.3333, 0.3759], ["Ga", 0.3333, 0.6667, 0.3759], ["Ga", 0.3333, 0.1667, 0.3759], ["Ga", 0.5, 0.5, 0.3759], ["Ga", 0.6667, 0.8333, 0.3759], ["Ga", 0.5, 0.0, 0.3759], ["Ga", 0.6667, 0.3333, 0.3759], ["Ga", 0.8333, 0.6667, 0.3759], ["Ga", 0.8333, 0.1667, 0.3759], ["N", 0.1667, 0.6667, 0.3623], ["N", 0.3333, 1.0, 0.3623], ["N", 0.1667, 0.1667, 0.3623], ["N", 0.3333, 0.5, 0.3623], ["N", 0.5, 0.8333, 0.3623], ["N", 0.5, 0.3333, 0.3623], ["N", 0.6667, 0.6667, 0.3623], ["N", 0.8333, 1.0, 0.3623], ["N", 0.6667, 0.1667, 0.3623], ["N", 0.8333, 0.5, 0.3623], ["N", 0.0, 0.8333, 0.3623], ["N", 1.0, 0.3333, 0.3623], ["H", 0.3333, 1.0, 0.3406], ["H", 0.1667, 0.1667, 0.3406], ["H", 0.3333, 0.5, 0.3406], ["H", 0.5, 0.8333, 0.3406], ["H", 0.6667, 0.6667, 0.3406], ["H", 0.6667, 0.1667, 0.3406], ["H", 0.8333, 0.5, 0.3406], ["H", 0.0, 0.8333, 0.3406], ["H", 1.0, 0.3333, 0.3406], ["Ga", 0.0043, 0.5021, 0.9991], ["Ga", 0.1664, 0.8312, 0.0033], ["Ga", 0.0032, 0.9993, 0.9997], ["Ga", 0.169, 0.3304, 0.9973], ["Ga", 0.336, 0.666, 0.0026], ["Ga", 0.3341, 0.1642, 0.0009], ["Ga", 0.5013, 0.5008, 0.0013], ["Ga", 0.6683, 0.8338, 0.9997], ["Ga", 0.501, 0.0006, 1.0], ["Ga", 0.6703, 0.3366, 0.0007], ["Ga", 0.8337, 0.6634, 0.9972], ["Ga", 0.8343, 0.1673, 0.9988], ["N", 0.1694, 0.6662, 0.0151], ["N", 0.3349, 0.9996, 0.0145], ["N", 0.1682, 0.166, 0.0138], ["N", 0.3319, 0.4961, 0.0139], ["N", 0.503, 0.8355, 0.0141], ["N", 0.5011, 0.3329, 0.0135], ["N", 0.6698, 0.6669, 0.0132], ["N", 0.8361, 0.0014, 0.0125], ["N", 0.6699, 0.1686, 0.0136], ["N", 0.8379, 0.5014, 0.0134], ["N", 0.9969, 0.8302, 0.0134], ["N", 0.003, 0.3329, 0.0119], ["Ga", 0.1666, 0.666, 0.0559], ["Ga", 0.3342, 0.0004, 0.0556], ["Ga", 0.1667, 0.167, 0.0549], ["Ga", 0.3323, 0.4984, 0.0552], ["Ga", 0.5008, 0.8342, 0.0553], ["Ga", 0.5002, 0.3332, 0.0552], ["Ga", 0.6679, 0.667, 0.0547], ["Ga", 0.8338, 0.0005, 0.0546], ["Ga", 0.6676, 0.1671, 0.0549], ["Ga", 0.8345, 0.501, 0.0547], ["Ga", 0.9982, 0.8325, 0.055], ["Ga", 0.0008, 0.3334, 0.0541], ["N", 0.0, 0.5, 0.0689], ["N", 0.1667, 0.8333, 0.0689], ["N", 0.0, 0.0, 0.0689], ["N", 0.1667, 0.3333, 0.0689], ["N", 0.3333, 0.6667, 0.0689], ["N", 0.3333, 0.1667, 0.0689], ["N", 0.5, 0.5, 0.0689], ["N", 0.6667, 0.8333, 0.0689], ["N", 0.5, 0.0, 0.0689], ["N", 0.6667, 0.3333, 0.0689], ["N", 0.8333, 0.6667, 0.0689], ["N", 0.8333, 0.1667, 0.0689], ["Ga", 0.0, 0.5, 0.1105], ["Ga", 0.1667, 0.8333, 0.1105], ["Ga", 0.0, 0.0, 0.1105], ["Ga", 0.1667, 0.3333, 0.1105], ["Ga", 0.3333, 0.6667, 0.1105], ["Ga", 0.3333, 0.1667, 0.1105], ["Ga", 0.5, 0.5, 0.1105], ["Ga", 0.6667, 0.8333, 0.1105], ["Ga", 0.5, 0.0, 0.1105], ["Ga", 0.6667, 0.3333, 0.1105], ["Ga", 0.8333, 0.6667, 0.1105], ["Ga", 0.8333, 0.1667, 0.1105], ["N", 0.1667, 0.6667, 0.1241], ["N", 0.3333, 1.0, 0.1241], ["N", 0.1667, 0.1667, 0.1241], ["N", 0.3333, 0.5, 0.1241], ["N", 0.5, 0.8333, 0.1241], ["N", 0.5, 0.3333, 0.1241], ["N", 0.6667, 0.6667, 0.1241], ["N", 0.8333, 1.0, 0.1241], ["N", 0.6667, 0.1667, 0.1241], ["N", 0.8333, 0.5, 0.1241], ["N", 0.0, 0.8333, 0.1241], ["N", 1.0, 0.3333, 0.1241], ["Ga", 0.1667, 0.6667, 0.1657], ["Ga", 0.3333, 1.0, 0.1657], ["Ga", 0.1667, 0.1667, 0.1657], ["Ga", 0.3333, 0.5, 0.1657], ["Ga", 0.5, 0.8333, 0.1657], ["Ga", 0.5, 0.3333, 0.1657], ["Ga", 0.6667, 0.6667, 0.1657], ["Ga", 0.8333, 1.0, 0.1657], ["Ga", 0.6667, 0.1667, 0.1657], ["Ga", 0.8333, 0.5, 0.1657], ["Ga", 0.0, 0.8333, 0.1657], ["Ga", 1.0, 0.3333, 0.1657], ["N", 0.0, 0.5, 0.1794], ["N", 0.1667, 0.8333, 0.1794], ["N", 0.0, 0.0, 0.1794], ["N", 0.1667, 0.3333, 0.1794], ["N", 0.3333, 0.6667, 0.1794], ["N", 0.3333, 0.1667, 0.1794], ["N", 0.5, 0.5, 0.1794], ["N", 0.6667, 0.8333, 0.1794], ["N", 0.5, 0.0, 0.1794], ["N", 0.6667, 0.3333, 0.1794], ["N", 0.8333, 0.6667, 0.1794], ["N", 0.8333, 0.1667, 0.1794], ["Ga", 0.0, 0.5, 0.221], ["Ga", 0.1667, 0.8333, 0.221], ["Ga", 0.0, 0.0, 0.221], ["Ga", 0.1667, 0.3333, 0.221], ["Ga", 0.3333, 0.6667, 0.221], ["Ga", 0.3333, 0.1667, 0.221], ["Ga", 0.5, 0.5, 0.221], ["Ga", 0.6667, 0.8333, 0.221], ["Ga", 0.5, 0.0, 0.221], ["Ga", 0.6667, 0.3333, 0.221], ["Ga", 0.8333, 0.6667, 0.221], ["Ga", 0.8333, 0.1667, 0.221], ["N", 0.1667, 0.6667, 0.2346], ["N", 0.3333, 1.0, 0.2346], ["N", 0.1667, 0.1667, 0.2346], ["N", 0.3333, 0.5, 0.2346], ["N", 0.5, 0.8333, 0.2346], ["N", 0.5, 0.3333, 0.2346], ["N", 0.6667, 0.6667, 0.2346], ["N", 0.8333, 1.0, 0.2346], ["N", 0.6667, 0.1667, 0.2346], ["N", 0.8333, 0.5, 0.2346], ["N", 0.0, 0.8333, 0.2346], ["N", 1.0, 0.3333, 0.2346], ["H", 0.3333, 1.0, 0.2563], ["H", 0.1667, 0.1667, 0.2563], ["H", 0.3333, 0.5, 0.2563], ["H", 0.5, 0.8333, 0.2563], ["H", 0.6667, 0.6667, 0.2563], ["H", 0.6667, 0.1667, 0.2563], ["H", 0.8333, 0.5, 0.2563], ["H", 0.0, 0.8333, 0.2563], ["H", 1.0, 0.3333, 0.2563], ["O", 0.1318, 0.8095, 0.6356], ["O", 0.6797, 0.8518, 0.6375], ["O", 0.3665, 0.0268, 0.8585], ["O", 0.2228, 0.1568, 0.9106], ["O", 0.2816, 0.167, 0.7434], ["Zr", 0.4202, 0.9198, 0.8891], ["O", 0.5894, 0.0792, 0.9025], ["Zr", 0.8167, 0.8056, 0.8949], ["O", 0.9955, 0.518, 0.6877], ["O", 0.4329, 0.3661, 0.7898], ["O", 0.5156, 0.6579, 0.6846], ["O", 0.3933, 0.5691, 0.8093], ["Zr", 0.4564, 0.0186, 0.8235], ["Zr", 0.7282, 0.4976, 0.9279], ["O", 0.8592, 0.8376, 0.8533], ["O", 0.1815, 0.7319, 0.7722], ["O", 0.1269, 0.4687, 0.8568], ["Zr", 0.6884, 0.1666, 0.7326], ["O", 0.3539, 0.0203, 0.6798], ["O", 0.0515, 0.812, 0.6863], ["O", 0.4063, 0.746, 0.9108], ["O", 0.0348, 0.0154, 0.7973], ["Zr", 0.9589, 0.6361, 0.6604], ["O", 0.5014, 0.0032, 0.6375], ["O", 0.621, 0.3121, 0.7489], ["O", 0.2824, 0.8191, 0.7205], ["O", 0.8708, 0.1264, 0.8129], ["O", 0.3242, 0.1527, 0.9612], ["O", 0.0099, 0.1501, 0.8738], ["O", 0.6562, 0.6448, 0.9145], ["Zr", 0.8942, 0.7822, 0.7182], ["Zr", 0.1962, 0.6852, 0.9408], ["Zr", 0.2602, 0.9926, 0.7191], ["O", 0.661, 0.536, 0.8256], ["La", 0.1543, 0.2831, 0.7914], ["O", 0.6467, 0.3133, 0.6347], ["O", 0.4976, 0.3227, 0.6822], ["La", 0.062, 0.5333, 0.7382], ["O", 0.422, 0.8378, 0.8022], ["O", 0.5979, 0.9701, 0.8449], ["Zr", 0.4499, 0.4475, 0.8322], ["O", 0.4564, 0.0517, 0.7421], ["Zr", 0.388, 0.546, 0.7188], ["O", 0.1694, 0.8303, 0.9639], ["Zr", 0.138, 0.4736, 0.6626], ["O", 0.651, 0.0347, 0.6898], ["Zr", 0.389, 0.8458, 0.7582], ["O", 0.5356, 0.4999, 0.7313], ["O", 0.0066, 0.0048, 0.6368], ["Zr", 0.0848, 0.8726, 0.7881], ["Zr", 0.8236, 0.0856, 0.8581], ["O", 0.1536, 0.0776, 0.6939], ["Zr", 0.3613, 0.3256, 0.9346], ["O", 0.9917, 0.1334, 0.7526], ["Zr", 0.441, 0.208, 0.7717], ["O", 0.3401, 0.4751, 0.9121], ["O", 0.0906, 0.812, 0.83], ["Zr", 0.8206, 0.0464, 0.6684], ["O", 0.7982, 0.8287, 0.7494], ["O", 0.2749, 0.27, 0.838], ["O", 0.4864, 0.5004, 0.9617], ["O", 0.7768, 0.6065, 0.6853], ["La", 0.8301, 0.3148, 0.8053], ["O", 0.7673, 0.9553, 0.895], ["O", 0.515, 0.0269, 0.9616], ["O", 0.119, 0.5769, 0.9033], ["Zr", 0.8266, 0.9848, 0.7779], ["Zr", 0.3675, 0.349, 0.6562], ["O", 0.8557, 0.6057, 0.8831], ["La", 0.4144, 0.8204, 0.675], ["O", 0.8258, 0.1658, 0.9583], ["O", 0.5132, 0.5177, 0.6352], ["O", 0.3175, 0.1648, 0.6356], ["O", 0.2685, 0.3734, 0.6891], ["O", 0.8299, 0.2657, 0.859], ["Zr", 0.6616, 0.4362, 0.713], ["O", 0.8902, 0.7012, 0.7934], ["O", 0.8595, 0.3168, 0.7487], ["Zr", 0.1201, 0.2122, 0.7193], ["O", 0.9266, 0.5187, 0.8354], ["Zr", 0.5106, 0.6716, 0.9384], ["O", 0.2933, 0.6406, 0.6393], ["O", 0.9747, 0.2007, 0.6914], ["O", 0.0114, 0.914, 0.9073], ["O", 0.0435, 0.536, 0.9612], ["Zr", 0.1735, 0.9828, 0.9381], ["La", 0.1713, 0.6341, 0.8191], ["Zr", 0.2905, 0.5717, 0.8824], ["O", 0.1889, 0.3498, 0.6361], ["O", 0.4367, 0.7066, 0.7451], ["O", 0.4828, 0.6086, 0.86], ["O", 0.3491, 0.7533, 0.8562], ["La", 0.6613, 0.6136, 0.7754], ["O", 0.8143, 0.3745, 0.9128], ["La", 0.1488, 0.0512, 0.8627], ["O", 0.8228, 0.6353, 0.9586], ["Zr", 0.9375, 0.463, 0.8789], ["O", 0.3428, 0.667, 0.9632], ["O", 0.6758, 0.0188, 0.7607], ["Zr", 0.6794, 0.696, 0.66], ["Zr", 0.664, 0.1761, 0.9397], ["O", 0.2559, 0.8841, 0.9124], ["O", 0.0065, 0.5081, 0.6348], ["O", 0.2083, 0.4002, 0.7416], ["Zr", 0.1527, 0.9833, 0.6568], ["O", 0.0747, 0.8819, 0.7421], ["O", 0.6989, 0.2847, 0.6967], ["Zr", 0.5221, 0.7626, 0.8298], ["O", 0.8234, 0.6659, 0.6337], ["O", 0.174, 0.3051, 0.9583], ["La", 0.9927, 0.1488, 0.9283], ["O", 0.0203, 0.999, 0.9603], ["O", 0.8163, 0.865, 0.6862], ["Zr", 0.5608, 0.1761, 0.6642], ["O", 0.064, 0.4334, 0.7904], ["O", 0.3118, 0.0138, 0.7926], ["O", 0.8278, 0.5935, 0.737], ["O", 0.6504, 0.8194, 0.961], ["O", 0.6736, 0.3413, 0.9613], ["O", 0.8335, 0.1617, 0.6362], ["O", 0.6828, 0.814, 0.8027], ["Zr", 0.869, 0.6696, 0.8372], ["O", 0.576, 0.1985, 0.8046], ["O", 0.2478, 0.5912, 0.696], ["O", 0.5345, 0.3525, 0.9163]]}, "definitions": "The barrier for holes is the channel's valence edge less the insulator's, and that for electrons is the insulator's conduction edge less the channel's. By our own rule, the glass's valence edge passes over one filled level for every 20 anions, which in oxides usually puts it 0.2 to 0.7 eV under the highest, and with nitrogen can put it further. Its conduction edge passes over up to as many empty levels that are spread over fewer than ten atoms.", "run_times": ["r²SCAN and HSE06 on the channel's crystal (4 atoms): 11 s on 16 vCPUs (Intel Xeon).", "melt, quench and vibrations of the glass with PET-MAD, 6 runs (87 atoms): 1,608 to 2,473 s each on 4 vCPUs (AMD EPYC).", "r²SCAN relaxation of the glass in the DFT code, 6 runs (87 atoms): 138 to 310 s each on 16 vCPUs (AMD EPYC, Intel Xeon).", "levels of the glass in the DFT code, once with HSE06 and twice with dielectric-dependent PBE0, 6 runs (87 atoms): 218 to 367 s each on 16 vCPUs (AMD EPYC, Intel Xeon).", "melt and quench of the insulator on the channel with PET-MAD, 10 runs (293 atoms): 1,177 to 1,541 s each on 16 vCPUs (AMD EPYC).", "r²SCAN relaxation of the stack in the DFT code, 10 runs (383 atoms): 497 to 1,915 s each on 16 vCPUs (Intel Xeon)."]}